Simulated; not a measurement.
{"formula": "ScZn4", "space_group": "I4/mmm", "property": "plasma frequency and Fermi velocity", "method": {"name": "r²SCAN", "program": "The DFT code and BoltzTraP2 26.3.1", "known_error": "In our tests on 28 metals, its plasma frequencies missed the measured ones by 13% in the median and were mostly too high, most of all in the magnets Fe and FeSn, at 1.7 and 2.6 times the measured."}, "notes": ["BoltzTraP2 interpolated the bands from 556 irreducible k-points. The sums over the Fermi surface are at 300 K, without spin–orbit coupling. The plasma frequency is Drude's, unscreened. All electrons are taken to have one mean free path λ, which isn't calculated. Correlations that make electrons heavier are left out."], "values": {"plasma_frequency_eV": 6.65, "rms_fermi_velocity_1e5_m_per_s": 7.52, "resistivity_times_mean_free_path_1e-16_ohm_m2": 8.77, "lowest_plasma_frequency_eV": 5.74, "highest_plasma_frequency_eV": 7.05, "resistivity_times_mean_free_path_along_best_axis_1e-16_ohm_m2": 7.81, "resistivity_times_mean_free_path_along_worst_axis_1e-16_ohm_m2": 11.6}, "structure": {"cell": {"a": 3.829, "c": 11.162}, "sites": [["Sc", "2a", 0, 0, 0], ["Zn", "4d", 0, 0.5, 0.25], ["Zn", "4e", 0, 0, 0.3942]], "relaxed_in": "r²SCAN", "starting_structure": "a calculated one from the Alexandria database"}, "ground_state": {"method": "r²SCAN", "program": "dft", "energy_above_hull_meV_per_atom": 69, "magnetic_order": "none"}, "notes_on_the_results": {"notes": ["The plasma frequency is 7.05 eV in the ab plane and 5.74 along c, with a root mean square of 6.65. On their own k-mesh, these sums have 0.49 states per eV and atom at the Fermi level.", "The resistivity times λ is 7.81 × 10⁻¹⁶ Ω m² in the ab plane and 11.6 along c, with a harmonic mean of 8.77."]}, "run_times": {"this_property": ["r²SCAN single point with band energies, 4 runs (5 atoms, 576 k-points): from 7 s (bands at 89 k-points) to 20 s (bands at 320 k-points) on 4 vCPUs (AMD EPYC), summing to 46 s.", "r²SCAN single point with band energies (5 atoms, 576 k-points, bands at 556 k-points): 6 s on 16 vCPUs (AMD EPYC).", "BoltzTraP2, band interpolation and Boltzmann transport, 3 runs (5 atoms, 5 bands): from 9 s (556 irreducible k-points) to 10 s (210 irreducible k-points) on 4 vCPUs (AMD EPYC), summing to 29 s.", "Together these used 6.6 vCPU-minutes."]}}